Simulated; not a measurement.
{"formula": "Y3Fe5O12", "space_group": "Ia-3d", "property": "the gap and the moments in a hybrid functional", "method": {"name": "a hybrid functional, starting from the crystal as relaxed in r²SCAN+U (U = 2.5 eV on Fe)", "program": "dft", "settings": {"hybrid": "PBE0"}, "run_in": "PBE0", "as_run": ["The DFT code calculated the crystal as relaxed in r²SCAN+U, with no atom moved and in its magnetic order, in PBE0, which has 25% exact exchange at every range, with the rest of exchange and correlation from PBE."], "in_general": "Bands and any moments are made self-consistent in the hybrid from the ground state's magnetic order, with atoms held and without spin–orbit coupling. The less a crystal screens, the more exact exchange it needs. In our tests against 125 nonmagnetic solids' measured gaps, HSE06 was mostly nearer where PBE0 gave under 5 eV, which averaged 0.5 too wide. PBE0 was nearer above. Beyond 6.5 eV both fell short. The DFT code gives the levels and the moments, and our own scripts find the band edges among them."}, "notes": ["The DFT code calculated the crystal as relaxed in r²SCAN+U, with no atom moved and in its magnetic order, in PBE0, which has 25% exact exchange at every range, with the rest of exchange and correlation from PBE."], "values": {"band_gap_by_PBE0_in_eV": 3.99}, "structure": {"cell": {"a": 12.394}, "sites": [["Y", "24c", 0.125, 0, 0.25], ["Fe", "16a", 0, 0, 0], ["Fe", "24d", 0.375, 0, 0.25], ["O", "96h", 0.0268, 0.0568, 0.6507]], "relaxed_in": "r²SCAN+U (U = 2.5 eV on Fe)", "starting_structure": "a measured one from the Crystallography Open Database"}, "notes_on_the_results": {"notes": ["Band gap (PBE0): 3.99 eV, from the top of the valence bands at Γ in the majority spin to the bottom of the conduction bands at Γ in the other. The least direct gap within one spin is 4.11 eV, at Γ. r²SCAN+U's own gap is 2.24 eV, and its least direct gap within one spin is 2.35 eV.", "Moments in PBE0: Fe1 4.03 (3.98 before), Fe2 3.76 (3.71 before) μB, with a net moment of 5.00 μB per formula unit."]}, "run_times": {"this_calculation": ["PBE0 single point (80 atoms, 2×2×2 k-mesh, spin-polarised): 7.3 min on 32 vCPUs (AMD EPYC)."]}}